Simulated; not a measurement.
{"formula": "C18H20O8P2Pb", "space_group": "C2", "property": "orbital make-up of the electronic states", "method": {"name": "r²SCAN+rVV10, with Löwdin's projections of the states", "program": "our DFT code", "known_error": "In our tests on 61 crystals, our DFT code and VASP agreed within 0.05 eV on a centre and 1 point on a share nine times in ten, but another choice of orbitals often changes a share by 10 to 60% of itself, and typically moves a centre by 0.1 eV, or by 0.3 for an early metal's d and 0.7 for a metal's p."}, "notes": ["Our DFT code projects the states on free atoms' orbitals, made orthogonal by Löwdin's method, and our own script averages over energy, so counts and shares are approximate.", "A shell's centre is the mean energy of the middle 80% of its filled states, over all its element's atoms, and its marks are the means around their 10% and 90% points. Its count includes its share of the bonds, so a formally empty shell has one too.", "What a shell has below the lowest energy that is counted, as in the 2s bands of N, O and F, is left out, so its count can be short.", "Energies are from the valence-band top, and states are counted down to −12 eV, or −17 for Pb 6s. A shell may have gaps between its marks, so its centre is a mean and needn't be a level. Weight in a distant band can pull a mark far out, and the centre too.", "The shares of the highest filled and the lowest empty state are means over any states that are degenerate with them. Those within 0.3 eV can differ, since a flatter band nearby can outweigh that state.", "The rest of the states lies in shells that aren't named, such as most elements' outer s, or in no orbital, as between the atoms.", "These states are calculated without spin–orbit coupling, which would split Pb 6p.", "The remaining notes are on the crystal's structure and ground state.", "The gap in r²SCAN+rVV10 is typically 20 to 30% too narrow, by our tests."], "values": {"filled_shells": {"Pb 6s": {"electrons_per_atom": 1.9, "centre_eV": -4.72, "lower_mark_eV": -7.7, "upper_mark_eV": -0.4}, "Pb 6p": {"electrons_per_atom": 0.8, "centre_eV": -3.37, "lower_mark_eV": -6.5, "upper_mark_eV": -1.0}, "H 1s": {"electrons_per_atom": 0.7, "centre_eV": -5.14, "lower_mark_eV": -9.6, "upper_mark_eV": -2.4}, "C 2p": {"electrons_per_atom": 2.9, "centre_eV": -4.16, "lower_mark_eV": -8.6, "upper_mark_eV": -0.5}, "P 3p": {"electrons_per_atom": 1.6, "centre_eV": -5.12, "lower_mark_eV": -9.9, "upper_mark_eV": -2.4}, "O 2p": {"electrons_per_atom": 4.8, "centre_eV": -3.03, "lower_mark_eV": -7.1, "upper_mark_eV": -0.7}}, "shares_within_0.3_eV_of_the_valence_band_top_percent": {"C 2p": 52, "O 2p": 37, "Pb 6s": 7, "H 1s": 1, "Pb 6p": 1, "the rest": 2}, "shares_within_0.3_eV_of_the_conduction_band_bottom_percent": {"C 2p": 85, "P 3p": 3, "H 1s": 2, "O 2p": 2, "Pb 6p": 1, "the rest": 8}, "shares_of_the_highest_filled_state_percent": {"O 2p": 67, "Pb 6s": 15, "C 2p": 13, "Pb 6p": 1, "H 1s": 1, "the rest": 3}, "shares_of_the_lowest_empty_state_percent": {"C 2p": 85, "P 3p": 3, "H 1s": 2, "O 2p": 1, "the rest": 9}}, "structure": {"cell": {"a": 22.373, "b": 8.445, "c": 5.094, "beta": 99.48}, "sites": [["Pb", "2a", 0, 0.0107, 0], ["H", "4c", 0.0296, 0.6281, 0.3354], ["H", "4c", 0.055, 0.4945, 0.7915], ["H", "4c", 0.0841, 0.1065, 0.5621], ["H", "4c", 0.1053, 0.6154, 0.2972], ["H", "4c", 0.1308, 0.4837, 0.7545], ["H", "4c", 0.1527, 0.3311, 0.1583], ["H", "4c", 0.1788, 0.6815, 0.0515], ["H", "4c", 0.1798, 0.9749, 0.3634], ["H", "4c", 0.2089, 0.4839, 0.5423], ["H", "4c", 0.2094, 0.1824, 0.8635], ["C", "4c", 0.0727, 0.3282, 0.5088], ["C", "4c", 0.0756, 0.6244, 0.4471], ["C", "4c", 0.0848, 0.4864, 0.6414], ["C", "4c", 0.1717, 0.826, 0.6988], ["C", "4c", 0.2034, 0.745, 0.918], ["C", "4c", 0.204, 0.9115, 0.5335], ["C", "4c", 0.2018, 0.3313, 0.1986], ["C", "4c", 0.2331, 0.4153, 0.4134], ["C", "4c", 0.2337, 0.2463, 0.0324], ["P", "4c", 0.0904, 0.8119, 0.6152], ["O", "4c", 0.0468, 0.3102, 0.2803], ["O", "4c", 0.0622, 0.8104, 0.8672], ["O", "4c", 0.0692, 0.9472, 0.4236], ["O", "4c", 0.0931, 0.2089, 0.667]], "relaxed_in": "r²SCAN+rVV10", "starting_structure": "a measured one from the Crystallography Open Database"}, "ground_state": {"method": "r²SCAN+rVV10", "program": "our DFT code", "energy_above_hull_meV_per_atom": 160, "magnetic_order": "none"}, "run_times": {"this_property": ["Our DFT code, r²SCAN+rVV10 single point with density of states (49 atoms, 80 k-points, 539-point k-mesh for the density of states): 2.6 min on 16 vCPUs (AMD EPYC)."]}}